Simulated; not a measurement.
{"material": "amorphous Nb₀.₈Mg₀.₂O₁.₆N₀.₄ on GaN", "family": "amorphous insulators on GaN and silicon carbide", "design": {"channel": "GaN", "host": "Nb", "guest": "Mg", "share": 0.2, "nitrogen": 0.2}, "what": "one periodic stack of amorphous Nb₀.₈Mg₀.₂O₁.₆N₀.₄ and GaN(0001), with two interfaces", "formula": "Ga120Mg7Nb28H18N136O62", "method": "Quenched from the melt with the learned potential PET-MAD, and partly relaxed in r²SCAN with the channel's inner planes held. The barriers use this stack's line-up, HSE06 edges for the channel, and dielectric-dependent PBE0 edges for the vibrating glass. The channel is two mirrored halves, whose backs are capped with hydrogen and face each other across a gap.", "check_against_measurements": {"summary": "Barriers for holes were compared with 18 photoemission values from three groups, mostly of simple oxides on GaN. A change of insulator within one group's values was 0.63 eV off, against 1.03 eV for predicting no change, but among the metal oxides alone it was hardly better than predicting no change. Barriers for electrons failed the same check (1.6 eV off, no better than no change), and oxynitrides, the interface's own dipole and the other properties are unchecked.", "properties": {"barrier for holes": {"bar": "missed, with an error in a change of 0.63 eV, where 0.5 was allowed and predicting no change gives 1.03", "least_change_taken_as_resolved": "0.65 eV"}}, "failed": {"barrier for electrons": "an error in a change of 1.63 eV, against a bar of 0.50 and 1.60 for predicting no change"}}, "known_limit": "Against 12 measured cases on GaN and SiC, ten of this method's conduction edges were within about 0.8 eV, as often high as low. MgO's was about 3 eV too low, and that of an oxide of Al and Ti 1.5 eV too high. So a change in the barrier for electrons between insulators was no better than predicting none.", "caveats": ["By our own rule, a cell is partly crystallised if its cations' strongest Bragg peak is over half a perfect crystal's. Glassy ones have 0.15 to 0.4 of it, and some lie between.", "The hybrid's gaps of these glasses can miss those of real films by about 2 eV either way. Silica's is 9.9 eV against a measured 8.9 (Afanas'ev and Stesmans, 2000), and MgO's barriers on GaN are 2.3 eV for holes and 0.1 for electrons, against a measured 1.2 and 2.8 (Supardan and colleagues, 2019)."], "quench_ps": 13.8, "partly_crystallised": false, "strongest_bragg_peak_of_the_cations": 0.232, "barriers_ev": {"electrons": 0.436, "holes": 0.426}, "r2scan_gap_at_one_k_point_ev": 2.27, "largest_force_left_ev_angstrom": 0.42, "structure_from_learned_potential": {"lattice_angstrom": [[9.567, 5.524, 0.0], [-9.567, 5.524, 0.0], [0.0, 0.0, 46.426]], "sites_fractional": [["Ga", 0.0063, 0.5058, 0.6025], ["Ga", 0.1712, 0.8366, 0.603], ["Ga", 0.9953, 0.9971, 0.6054], ["Ga", 0.1693, 0.3352, 0.6029], ["Ga", 0.335, 0.6685, 0.604], ["Ga", 0.3349, 0.1664, 0.6051], ["Ga", 0.4974, 0.4977, 0.6054], ["Ga", 0.6633, 0.8308, 0.6047], ["Ga", 0.5042, 0.0078, 0.605], ["Ga", 0.6698, 0.3406, 0.603], ["Ga", 0.8303, 0.6658, 0.6064], ["Ga", 0.8394, 0.1764, 0.6062], ["N", 0.1719, 0.6719, 0.5895], ["N", 0.3374, 0.0041, 0.59], ["N", 0.1644, 0.1624, 0.5914], ["N", 0.3354, 0.5024, 0.59], ["N", 0.5018, 0.8394, 0.5912], ["N", 0.4993, 0.3323, 0.5902], ["N", 0.6653, 0.6651, 0.5909], ["N", 0.8309, 0.0035, 0.5922], ["N", 0.6717, 0.1726, 0.591], ["N", 0.8384, 0.5062, 0.5907], ["N", 0.9991, 0.8318, 0.5919], ["N", 0.0027, 0.3362, 0.5895], ["Ga", 0.1679, 0.6675, 0.5479], ["Ga", 0.3345, 0.0012, 0.5483], ["Ga", 0.1665, 0.1655, 0.5488], ["Ga", 0.3341, 0.5005, 0.5483], ["Ga", 0.5005, 0.8345, 0.5488], ["Ga", 0.4996, 0.3331, 0.5484], ["Ga", 0.6664, 0.6661, 0.5488], ["Ga", 0.8331, 0.001, 0.5492], ["Ga", 0.6676, 0.1672, 0.5487], ["Ga", 0.8342, 0.5014, 0.5484], ["Ga", 0.9993, 0.8327, 0.549], ["Ga", 0.9999, 0.3331, 0.548], ["N", 0.0, 0.5, 0.5346], ["N", 0.1667, 0.8333, 0.5346], ["N", 0.0, 0.0, 0.5346], ["N", 0.1667, 0.3333, 0.5346], ["N", 0.3333, 0.6667, 0.5346], ["N", 0.3333, 0.1667, 0.5346], ["N", 0.5, 0.5, 0.5346], ["N", 0.6667, 0.8333, 0.5346], ["N", 0.5, 0.0, 0.5346], ["N", 0.6667, 0.3333, 0.5346], ["N", 0.8333, 0.6667, 0.5346], ["N", 0.8333, 0.1667, 0.5346], ["Ga", 0.0, 0.5, 0.4925], ["Ga", 0.1667, 0.8333, 0.4925], ["Ga", 0.0, 0.0, 0.4925], ["Ga", 0.1667, 0.3333, 0.4925], ["Ga", 0.3333, 0.6667, 0.4925], ["Ga", 0.3333, 0.1667, 0.4925], ["Ga", 0.5, 0.5, 0.4925], ["Ga", 0.6667, 0.8333, 0.4925], ["Ga", 0.5, 0.0, 0.4925], ["Ga", 0.6667, 0.3333, 0.4925], ["Ga", 0.8333, 0.6667, 0.4925], ["Ga", 0.8333, 0.1667, 0.4925], ["N", 0.1667, 0.6667, 0.4787], ["N", 0.3333, 1.0, 0.4787], ["N", 0.1667, 0.1667, 0.4787], ["N", 0.3333, 0.5, 0.4787], ["N", 0.5, 0.8333, 0.4787], ["N", 0.5, 0.3333, 0.4787], ["N", 0.6667, 0.6667, 0.4787], ["N", 0.8333, 1.0, 0.4787], ["N", 0.6667, 0.1667, 0.4787], ["N", 0.8333, 0.5, 0.4787], ["N", 0.0, 0.8333, 0.4787], ["N", 1.0, 0.3333, 0.4787], ["Ga", 0.1667, 0.6667, 0.4365], ["Ga", 0.3333, 1.0, 0.4365], ["Ga", 0.1667, 0.1667, 0.4365], ["Ga", 0.3333, 0.5, 0.4365], ["Ga", 0.5, 0.8333, 0.4365], ["Ga", 0.5, 0.3333, 0.4365], ["Ga", 0.6667, 0.6667, 0.4365], ["Ga", 0.8333, 1.0, 0.4365], ["Ga", 0.6667, 0.1667, 0.4365], ["Ga", 0.8333, 0.5, 0.4365], ["Ga", 0.0, 0.8333, 0.4365], ["Ga", 1.0, 0.3333, 0.4365], ["N", 0.0, 0.5, 0.4227], ["N", 0.1667, 0.8333, 0.4227], ["N", 0.0, 0.0, 0.4227], ["N", 0.1667, 0.3333, 0.4227], ["N", 0.3333, 0.6667, 0.4227], ["N", 0.3333, 0.1667, 0.4227], ["N", 0.5, 0.5, 0.4227], ["N", 0.6667, 0.8333, 0.4227], ["N", 0.5, 0.0, 0.4227], ["N", 0.6667, 0.3333, 0.4227], ["N", 0.8333, 0.6667, 0.4227], ["N", 0.8333, 0.1667, 0.4227], ["Ga", 0.0, 0.5, 0.3806], ["Ga", 0.1667, 0.8333, 0.3806], ["Ga", 0.0, 0.0, 0.3806], ["Ga", 0.1667, 0.3333, 0.3806], ["Ga", 0.3333, 0.6667, 0.3806], ["Ga", 0.3333, 0.1667, 0.3806], ["Ga", 0.5, 0.5, 0.3806], ["Ga", 0.6667, 0.8333, 0.3806], ["Ga", 0.5, 0.0, 0.3806], ["Ga", 0.6667, 0.3333, 0.3806], ["Ga", 0.8333, 0.6667, 0.3806], ["Ga", 0.8333, 0.1667, 0.3806], ["N", 0.1667, 0.6667, 0.3668], ["N", 0.3333, 1.0, 0.3668], ["N", 0.1667, 0.1667, 0.3668], ["N", 0.3333, 0.5, 0.3668], ["N", 0.5, 0.8333, 0.3668], ["N", 0.5, 0.3333, 0.3668], ["N", 0.6667, 0.6667, 0.3668], ["N", 0.8333, 1.0, 0.3668], ["N", 0.6667, 0.1667, 0.3668], ["N", 0.8333, 0.5, 0.3668], ["N", 0.0, 0.8333, 0.3668], ["N", 1.0, 0.3333, 0.3668], ["H", 0.3333, 1.0, 0.3448], ["H", 0.1667, 0.1667, 0.3448], ["H", 0.3333, 0.5, 0.3448], ["H", 0.5, 0.8333, 0.3448], ["H", 0.6667, 0.6667, 0.3448], ["H", 0.6667, 0.1667, 0.3448], ["H", 0.8333, 0.5, 0.3448], ["H", 0.0, 0.8333, 0.3448], ["H", 1.0, 0.3333, 0.3448], ["Ga", 0.998, 0.5017, 0.0068], ["Ga", 0.1663, 0.8386, 0.0009], ["Ga", 0.0005, 0.0075, 0.0012], ["Ga", 0.172, 0.3364, 0.0006], ["Ga", 0.3369, 0.6706, 0.0007], ["Ga", 0.3357, 0.1698, 0.9999], ["Ga", 0.5004, 0.5007, 0.9976], ["Ga", 0.666, 0.8366, 0.0001], ["Ga", 0.5, 0.0017, 0.0015], ["Ga", 0.665, 0.3354, 0.9974], ["Ga", 0.8313, 0.67, 0.9977], ["Ga", 0.8364, 0.1688, 0.0006], ["N", 0.1668, 0.6699, 0.0131], ["N", 0.3331, 0.0006, 0.0144], ["N", 0.1676, 0.169, 0.0147], ["N", 0.3355, 0.504, 0.0134], ["N", 0.5004, 0.836, 0.015], ["N", 0.5027, 0.3362, 0.0139], ["N", 0.6662, 0.6693, 0.0128], ["N", 0.8326, 0.0023, 0.0143], ["N", 0.6696, 0.1707, 0.0131], ["N", 0.8319, 0.5037, 0.0133], ["N", 0.9978, 0.8364, 0.0134], ["N", 0.0032, 0.3367, 0.014], ["Ga", 0.1686, 0.6688, 0.0566], ["Ga", 0.3336, 0.0008, 0.0562], ["Ga", 0.1673, 0.1666, 0.0562], ["Ga", 0.3347, 0.5004, 0.0556], ["Ga", 0.5007, 0.8341, 0.0564], ["Ga", 0.5006, 0.334, 0.0554], ["Ga", 0.6661, 0.6665, 0.0551], ["Ga", 0.8329, 0.9996, 0.0562], ["Ga", 0.667, 0.1678, 0.0555], ["Ga", 0.8307, 0.5003, 0.0562], ["Ga", 0.9989, 0.8333, 0.0557], ["Ga", 0.0006, 0.3322, 0.0568], ["N", 0.0, 0.5, 0.0697], ["N", 0.1667, 0.8333, 0.0697], ["N", 0.0, 0.0, 0.0697], ["N", 0.1667, 0.3333, 0.0697], ["N", 0.3333, 0.6667, 0.0697], ["N", 0.3333, 0.1667, 0.0697], ["N", 0.5, 0.5, 0.0697], ["N", 0.6667, 0.8333, 0.0697], ["N", 0.5, 0.0, 0.0697], ["N", 0.6667, 0.3333, 0.0697], ["N", 0.8333, 0.6667, 0.0697], ["N", 0.8333, 0.1667, 0.0697], ["Ga", 0.0, 0.5, 0.1119], ["Ga", 0.1667, 0.8333, 0.1119], ["Ga", 0.0, 0.0, 0.1119], ["Ga", 0.1667, 0.3333, 0.1119], ["Ga", 0.3333, 0.6667, 0.1119], ["Ga", 0.3333, 0.1667, 0.1119], ["Ga", 0.5, 0.5, 0.1119], ["Ga", 0.6667, 0.8333, 0.1119], ["Ga", 0.5, 0.0, 0.1119], ["Ga", 0.6667, 0.3333, 0.1119], ["Ga", 0.8333, 0.6667, 0.1119], ["Ga", 0.8333, 0.1667, 0.1119], ["N", 0.1667, 0.6667, 0.1257], ["N", 0.3333, 1.0, 0.1257], ["N", 0.1667, 0.1667, 0.1257], ["N", 0.3333, 0.5, 0.1257], ["N", 0.5, 0.8333, 0.1257], ["N", 0.5, 0.3333, 0.1257], ["N", 0.6667, 0.6667, 0.1257], ["N", 0.8333, 1.0, 0.1257], ["N", 0.6667, 0.1667, 0.1257], ["N", 0.8333, 0.5, 0.1257], ["N", 0.0, 0.8333, 0.1257], ["N", 1.0, 0.3333, 0.1257], ["Ga", 0.1667, 0.6667, 0.1678], ["Ga", 0.3333, 1.0, 0.1678], ["Ga", 0.1667, 0.1667, 0.1678], ["Ga", 0.3333, 0.5, 0.1678], ["Ga", 0.5, 0.8333, 0.1678], ["Ga", 0.5, 0.3333, 0.1678], ["Ga", 0.6667, 0.6667, 0.1678], ["Ga", 0.8333, 1.0, 0.1678], ["Ga", 0.6667, 0.1667, 0.1678], ["Ga", 0.8333, 0.5, 0.1678], ["Ga", 0.0, 0.8333, 0.1678], ["Ga", 1.0, 0.3333, 0.1678], ["N", 0.0, 0.5, 0.1816], ["N", 0.1667, 0.8333, 0.1816], ["N", 0.0, 0.0, 0.1816], ["N", 0.1667, 0.3333, 0.1816], ["N", 0.3333, 0.6667, 0.1816], ["N", 0.3333, 0.1667, 0.1816], ["N", 0.5, 0.5, 0.1816], ["N", 0.6667, 0.8333, 0.1816], ["N", 0.5, 0.0, 0.1816], ["N", 0.6667, 0.3333, 0.1816], ["N", 0.8333, 0.6667, 0.1816], ["N", 0.8333, 0.1667, 0.1816], ["Ga", 0.0, 0.5, 0.2238], ["Ga", 0.1667, 0.8333, 0.2238], ["Ga", 0.0, 0.0, 0.2238], ["Ga", 0.1667, 0.3333, 0.2238], ["Ga", 0.3333, 0.6667, 0.2238], ["Ga", 0.3333, 0.1667, 0.2238], ["Ga", 0.5, 0.5, 0.2238], ["Ga", 0.6667, 0.8333, 0.2238], ["Ga", 0.5, 0.0, 0.2238], ["Ga", 0.6667, 0.3333, 0.2238], ["Ga", 0.8333, 0.6667, 0.2238], ["Ga", 0.8333, 0.1667, 0.2238], ["N", 0.1667, 0.6667, 0.2376], ["N", 0.3333, 1.0, 0.2376], ["N", 0.1667, 0.1667, 0.2376], ["N", 0.3333, 0.5, 0.2376], ["N", 0.5, 0.8333, 0.2376], ["N", 0.5, 0.3333, 0.2376], ["N", 0.6667, 0.6667, 0.2376], ["N", 0.8333, 1.0, 0.2376], ["N", 0.6667, 0.1667, 0.2376], ["N", 0.8333, 0.5, 0.2376], ["N", 0.0, 0.8333, 0.2376], ["N", 1.0, 0.3333, 0.2376], ["H", 0.3333, 1.0, 0.2595], ["H", 0.1667, 0.1667, 0.2595], ["H", 0.3333, 0.5, 0.2595], ["H", 0.5, 0.8333, 0.2595], ["H", 0.6667, 0.6667, 0.2595], ["H", 0.6667, 0.1667, 0.2595], ["H", 0.8333, 0.5, 0.2595], ["H", 0.0, 0.8333, 0.2595], ["H", 1.0, 0.3333, 0.2595], ["O", 0.6178, 0.4299, 0.8512], ["Nb", 0.8085, 0.8111, 0.669], ["Nb", 0.7317, 0.9893, 0.729], ["O", 0.3548, 0.7064, 0.9615], ["Nb", 0.7794, 0.4176, 0.7752], ["O", 0.322, 0.1499, 0.6459], ["Nb", 0.0147, 0.2085, 0.9346], ["N", 0.4809, 0.4495, 0.6449], ["O", 0.7043, 0.1324, 0.7009], ["O", 0.3358, 0.0449, 0.7058], ["N", 0.0234, 0.0555, 0.8552], ["O", 0.6865, 0.8813, 0.6924], ["O", 0.6877, 0.341, 0.9584], ["Mg", 0.3583, 0.4528, 0.7269], ["Nb", 0.2023, 0.3588, 0.8367], ["O", 0.8301, 0.3297, 0.8824], ["N", 0.1652, 0.3297, 0.6434], ["N", 0.5451, 0.1329, 0.8669], ["Mg", 0.6818, 0.1695, 0.9458], ["N", 0.8574, 0.2289, 0.6477], ["O", 0.9132, 0.1286, 0.798], ["Nb", 0.0318, 0.34, 0.7324], ["N", 0.2073, 0.9236, 0.8591], ["Mg", 0.6622, 0.4952, 0.9391], ["N", 0.7994, 0.6183, 0.7765], ["N", 0.9227, 0.1455, 0.7398], ["O", 0.1688, 0.6274, 0.7413], ["O", 0.6432, 0.7912, 0.6444], ["O", 0.4124, 0.3602, 0.6965], ["Nb", 0.0348, 0.4154, 0.8831], ["O", 0.8447, 0.5712, 0.7249], ["O", 0.0541, 0.7999, 0.7486], ["Nb", 0.7211, 0.6371, 0.8528], ["O", 0.4948, 0.7159, 0.9073], ["N", 0.1173, 0.7134, 0.8043], ["O", 0.2122, 0.8569, 0.642], ["O", 0.7947, 0.651, 0.6471], ["O", 0.7342, 0.8298, 0.7468], ["O", 0.1541, 0.8587, 0.9606], ["Mg", 0.3361, 0.0101, 0.9417], ["O", 0.5214, 0.368, 0.9089], ["N", 0.1346, 0.1015, 0.6878], ["Mg", 0.1446, 0.558, 0.7822], ["O", 0.545, 0.5321, 0.7462], ["O", 0.9191, 0.8552, 0.7033], ["O", 0.5019, 0.0066, 0.9611], ["O", 0.6323, 0.0299, 0.9123], ["O", 0.0569, 0.3981, 0.9226], ["O", 0.6745, 0.6254, 0.6941], ["Nb", 0.983, 0.7704, 0.7871], ["O", 0.3615, 0.6745, 0.6432], ["Nb", 0.8857, 0.9864, 0.8254], ["Nb", 0.7227, 0.6528, 0.7391], ["Nb", 0.341, 0.9601, 0.6695], ["N", 0.519, 0.0476, 0.6468], ["Nb", 0.0387, 0.3778, 0.6628], ["O", 0.741, 0.8049, 0.8326], ["O", 0.3775, 0.7946, 0.8587], ["O", 0.5127, 0.5998, 0.8499], ["O", 0.0213, 0.3085, 0.8475], ["O", 0.6439, 0.8559, 0.9608], ["O", 0.0271, 0.8897, 0.9051], ["O", 0.0716, 0.5923, 0.8733], ["Nb", 0.269, 0.2669, 0.6686], ["O", 0.7818, 0.3769, 0.8111], ["O", 0.9483, 0.4192, 0.7611], ["N", 0.84, 0.6803, 0.9564], ["Nb", 0.7263, 0.131, 0.8784], ["Nb", 0.4829, 0.7464, 0.6742], ["Nb", 0.0872, 0.7285, 0.8439], ["Mg", 0.3435, 0.3146, 0.9397], ["Nb", 0.1497, 0.0568, 0.8805], ["O", 0.4983, 0.4823, 0.9591], ["O", 0.9353, 0.9411, 0.6439], ["Nb", 0.9901, 0.849, 0.944], ["O", 0.6223, 0.2826, 0.7579], ["N", 0.1751, 0.3584, 0.7564], ["Nb", 0.0699, 0.1541, 0.7742], ["O", 0.3112, 0.2485, 0.8607], ["O", 0.054, 0.5246, 0.6413], ["O", 0.1456, 0.353, 0.6973], ["O", 0.1704, 0.3136, 0.9615], ["O", 0.9018, 0.1546, 0.9013], ["N", 0.9903, 0.9452, 0.7953], ["O", 0.7459, 0.6601, 0.8898], ["Nb", 0.3774, 0.9564, 0.8782], ["O", 0.5944, 0.9983, 0.7464], ["O", 0.9832, 0.0075, 0.96], ["Nb", 0.1254, 0.975, 0.714], ["Nb", 0.6072, 0.4557, 0.6708], ["O", 0.6038, 0.2906, 0.6912], ["Nb", 0.4907, 0.2817, 0.874], ["Nb", 0.4958, 0.8338, 0.9383], ["O", 0.1296, 0.8002, 0.6953], ["Nb", 0.681, 0.2011, 0.6655], ["O", 0.858, 0.1789, 0.9605], ["O", 0.3516, 0.8675, 0.915], ["O", 0.2372, 0.5048, 0.8141], ["O", 0.3347, 0.1612, 0.9615], ["O", 0.1548, 0.1813, 0.9134], ["O", 0.4069, 0.8545, 0.6891], ["Mg", 0.5539, 0.1522, 0.7265], ["O", 0.7517, 0.0403, 0.849], ["O", 0.1971, 0.2388, 0.806], ["N", 0.9127, 0.7037, 0.8372], ["O", 0.4149, 0.6137, 0.7005], ["Nb", 0.4065, 0.6464, 0.8716], ["N", 0.2446, 0.47, 0.8756], ["O", 0.1524, 0.0811, 0.7479], ["Nb", 0.0406, 0.6413, 0.7188], ["O", 0.9909, 0.4592, 0.6988], ["O", 0.3425, 0.0916, 0.9015], ["O", 0.6899, 0.3664, 0.6431]]}, "structure_after_r2scan": {"lattice_angstrom": [[9.567, 5.524, 0.0], [-9.567, 5.524, 0.0], [0.0, 0.0, 46.426]], "sites_fractional": [["Ga", 0.0041, 0.5022, 0.6033], ["Ga", 0.169, 0.8337, 0.6042], ["Ga", 0.9929, 0.996, 0.6053], ["Ga", 0.1654, 0.3311, 0.6032], ["Ga", 0.3326, 0.6643, 0.6037], ["Ga", 0.33, 0.1654, 0.6039], ["Ga", 0.4955, 0.497, 0.6056], ["Ga", 0.6623, 0.8269, 0.6044], ["Ga", 0.4984, 0.0024, 0.6063], ["Ga", 0.6648, 0.3363, 0.6046], ["Ga", 0.8313, 0.6651, 0.6047], ["Ga", 0.8328, 0.1716, 0.6059], ["N", 0.1691, 0.6688, 0.59], ["N", 0.334, 0.0011, 0.5906], ["N", 0.1603, 0.1601, 0.5904], ["N", 0.332, 0.4981, 0.5899], ["N", 0.4998, 0.8361, 0.5915], ["N", 0.4973, 0.3317, 0.5904], ["N", 0.6646, 0.6626, 0.5902], ["N", 0.8281, 0.0003, 0.592], ["N", 0.6649, 0.1682, 0.5914], ["N", 0.8347, 0.5006, 0.5913], ["N", 0.9998, 0.8324, 0.5916], ["N", 0.9985, 0.3328, 0.5897], ["Ga", 0.1673, 0.667, 0.5482], ["Ga", 0.334, 0.0004, 0.5487], ["Ga", 0.1656, 0.1655, 0.5485], ["Ga", 0.3336, 0.4996, 0.5483], ["Ga", 0.5002, 0.8344, 0.549], ["Ga", 0.4998, 0.3336, 0.5486], ["Ga", 0.6661, 0.6656, 0.5486], ["Ga", 0.8326, 0.0006, 0.5492], ["Ga", 0.6663, 0.1667, 0.5491], ["Ga", 0.8334, 0.5001, 0.5488], ["Ga", 0.0002, 0.8335, 0.549], ["Ga", 0.9995, 0.3328, 0.5483], ["N", 0.0, 0.5, 0.5346], ["N", 0.1667, 0.8333, 0.5346], ["N", 0.0, 0.0, 0.5346], ["N", 0.1667, 0.3333, 0.5346], ["N", 0.3333, 0.6667, 0.5346], ["N", 0.3333, 0.1667, 0.5346], ["N", 0.5, 0.5, 0.5346], ["N", 0.6667, 0.8333, 0.5346], ["N", 0.5, 0.0, 0.5346], ["N", 0.6667, 0.3333, 0.5346], ["N", 0.8333, 0.6667, 0.5346], ["N", 0.8333, 0.1667, 0.5346], ["Ga", 0.0, 0.5, 0.4925], ["Ga", 0.1667, 0.8333, 0.4925], ["Ga", 0.0, 0.0, 0.4925], ["Ga", 0.1667, 0.3333, 0.4925], ["Ga", 0.3333, 0.6667, 0.4925], ["Ga", 0.3333, 0.1667, 0.4925], ["Ga", 0.5, 0.5, 0.4925], ["Ga", 0.6667, 0.8333, 0.4925], ["Ga", 0.5, 0.0, 0.4925], ["Ga", 0.6667, 0.3333, 0.4925], ["Ga", 0.8333, 0.6667, 0.4925], ["Ga", 0.8333, 0.1667, 0.4925], ["N", 0.1667, 0.6667, 0.4787], ["N", 0.3333, 1.0, 0.4787], ["N", 0.1667, 0.1667, 0.4787], ["N", 0.3333, 0.5, 0.4787], ["N", 0.5, 0.8333, 0.4787], ["N", 0.5, 0.3333, 0.4787], ["N", 0.6667, 0.6667, 0.4787], ["N", 0.8333, 1.0, 0.4787], ["N", 0.6667, 0.1667, 0.4787], ["N", 0.8333, 0.5, 0.4787], ["N", 0.0, 0.8333, 0.4787], ["N", 1.0, 0.3333, 0.4787], ["Ga", 0.1667, 0.6667, 0.4365], ["Ga", 0.3333, 1.0, 0.4365], ["Ga", 0.1667, 0.1667, 0.4365], ["Ga", 0.3333, 0.5, 0.4365], ["Ga", 0.5, 0.8333, 0.4365], ["Ga", 0.5, 0.3333, 0.4365], ["Ga", 0.6667, 0.6667, 0.4365], ["Ga", 0.8333, 1.0, 0.4365], ["Ga", 0.6667, 0.1667, 0.4365], ["Ga", 0.8333, 0.5, 0.4365], ["Ga", 0.0, 0.8333, 0.4365], ["Ga", 1.0, 0.3333, 0.4365], ["N", 0.0, 0.5, 0.4227], ["N", 0.1667, 0.8333, 0.4227], ["N", 0.0, 0.0, 0.4227], ["N", 0.1667, 0.3333, 0.4227], ["N", 0.3333, 0.6667, 0.4227], ["N", 0.3333, 0.1667, 0.4227], ["N", 0.5, 0.5, 0.4227], ["N", 0.6667, 0.8333, 0.4227], ["N", 0.5, 0.0, 0.4227], ["N", 0.6667, 0.3333, 0.4227], ["N", 0.8333, 0.6667, 0.4227], ["N", 0.8333, 0.1667, 0.4227], ["Ga", 0.0, 0.5, 0.3806], ["Ga", 0.1667, 0.8333, 0.3806], ["Ga", 0.0, 0.0, 0.3806], ["Ga", 0.1667, 0.3333, 0.3806], ["Ga", 0.3333, 0.6667, 0.3806], ["Ga", 0.3333, 0.1667, 0.3806], ["Ga", 0.5, 0.5, 0.3806], ["Ga", 0.6667, 0.8333, 0.3806], ["Ga", 0.5, 0.0, 0.3806], ["Ga", 0.6667, 0.3333, 0.3806], ["Ga", 0.8333, 0.6667, 0.3806], ["Ga", 0.8333, 0.1667, 0.3806], ["N", 0.1667, 0.6667, 0.3668], ["N", 0.3333, 1.0, 0.3668], ["N", 0.1667, 0.1667, 0.3668], ["N", 0.3333, 0.5, 0.3668], ["N", 0.5, 0.8333, 0.3668], ["N", 0.5, 0.3333, 0.3668], ["N", 0.6667, 0.6667, 0.3668], ["N", 0.8333, 1.0, 0.3668], ["N", 0.6667, 0.1667, 0.3668], ["N", 0.8333, 0.5, 0.3668], ["N", 0.0, 0.8333, 0.3668], ["N", 1.0, 0.3333, 0.3668], ["H", 0.3333, 1.0, 0.3448], ["H", 0.1667, 0.1667, 0.3448], ["H", 0.3333, 0.5, 0.3448], ["H", 0.5, 0.8333, 0.3448], ["H", 0.6667, 0.6667, 0.3448], ["H", 0.6667, 0.1667, 0.3448], ["H", 0.8333, 0.5, 0.3448], ["H", 0.0, 0.8333, 0.3448], ["H", 1.0, 0.3333, 0.3448], ["Ga", 0.9989, 0.4991, 0.0062], ["Ga", 0.1683, 0.8364, 0.0005], ["Ga", 0.0015, 0.0046, 0.0015], ["Ga", 0.1739, 0.3338, 1.0], ["Ga", 0.3383, 0.6697, 0.0007], ["Ga", 0.3373, 0.1658, 0.9995], ["Ga", 0.5023, 0.4976, 0.9969], ["Ga", 0.6668, 0.8325, 0.9993], ["Ga", 0.505, 0.0011, 0.999], ["Ga", 0.6667, 0.3331, 0.9966], ["Ga", 0.8325, 0.6669, 0.9979], ["Ga", 0.836, 0.166, 0.9999], ["N", 0.1676, 0.6677, 0.0132], ["N", 0.337, 0.9975, 0.0138], ["N", 0.1696, 0.1663, 0.0146], ["N", 0.3371, 0.5025, 0.013], ["N", 0.5034, 0.8358, 0.0144], ["N", 0.5038, 0.3334, 0.0136], ["N", 0.6671, 0.6665, 0.0127], ["N", 0.8326, 0.9993, 0.014], ["N", 0.6707, 0.1689, 0.0128], ["N", 0.833, 0.5012, 0.0134], ["N", 0.0002, 0.8347, 0.0135], ["N", 0.0044, 0.3341, 0.0135], ["Ga", 0.1684, 0.6684, 0.0564], ["Ga", 0.3346, 0.0005, 0.0556], ["Ga", 0.1677, 0.1664, 0.0561], ["Ga", 0.3349, 0.5003, 0.0553], ["Ga", 0.5013, 0.8347, 0.0559], ["Ga", 0.5008, 0.3337, 0.055], ["Ga", 0.666, 0.6662, 0.0549], ["Ga", 0.8325, 0.9992, 0.0559], ["Ga", 0.6666, 0.1673, 0.0551], ["Ga", 0.8306, 0.4999, 0.0559], ["Ga", 0.9993, 0.8331, 0.0557], ["Ga", 0.0007, 0.3317, 0.0564], ["N", 0.0, 0.5, 0.0697], ["N", 0.1667, 0.8333, 0.0697], ["N", 0.0, 0.0, 0.0697], ["N", 0.1667, 0.3333, 0.0697], ["N", 0.3333, 0.6667, 0.0697], ["N", 0.3333, 0.1667, 0.0697], ["N", 0.5, 0.5, 0.0697], ["N", 0.6667, 0.8333, 0.0697], ["N", 0.5, 0.0, 0.0697], ["N", 0.6667, 0.3333, 0.0697], ["N", 0.8333, 0.6667, 0.0697], ["N", 0.8333, 0.1667, 0.0697], ["Ga", 0.0, 0.5, 0.1119], ["Ga", 0.1667, 0.8333, 0.1119], ["Ga", 0.0, 0.0, 0.1119], ["Ga", 0.1667, 0.3333, 0.1119], ["Ga", 0.3333, 0.6667, 0.1119], ["Ga", 0.3333, 0.1667, 0.1119], ["Ga", 0.5, 0.5, 0.1119], ["Ga", 0.6667, 0.8333, 0.1119], ["Ga", 0.5, 0.0, 0.1119], ["Ga", 0.6667, 0.3333, 0.1119], ["Ga", 0.8333, 0.6667, 0.1119], ["Ga", 0.8333, 0.1667, 0.1119], ["N", 0.1667, 0.6667, 0.1257], ["N", 0.3333, 1.0, 0.1257], ["N", 0.1667, 0.1667, 0.1257], ["N", 0.3333, 0.5, 0.1257], ["N", 0.5, 0.8333, 0.1257], ["N", 0.5, 0.3333, 0.1257], ["N", 0.6667, 0.6667, 0.1257], ["N", 0.8333, 1.0, 0.1257], ["N", 0.6667, 0.1667, 0.1257], ["N", 0.8333, 0.5, 0.1257], ["N", 0.0, 0.8333, 0.1257], ["N", 1.0, 0.3333, 0.1257], ["Ga", 0.1667, 0.6667, 0.1678], ["Ga", 0.3333, 1.0, 0.1678], ["Ga", 0.1667, 0.1667, 0.1678], ["Ga", 0.3333, 0.5, 0.1678], ["Ga", 0.5, 0.8333, 0.1678], ["Ga", 0.5, 0.3333, 0.1678], ["Ga", 0.6667, 0.6667, 0.1678], ["Ga", 0.8333, 1.0, 0.1678], ["Ga", 0.6667, 0.1667, 0.1678], ["Ga", 0.8333, 0.5, 0.1678], ["Ga", 0.0, 0.8333, 0.1678], ["Ga", 1.0, 0.3333, 0.1678], ["N", 0.0, 0.5, 0.1816], ["N", 0.1667, 0.8333, 0.1816], ["N", 0.0, 0.0, 0.1816], ["N", 0.1667, 0.3333, 0.1816], ["N", 0.3333, 0.6667, 0.1816], ["N", 0.3333, 0.1667, 0.1816], ["N", 0.5, 0.5, 0.1816], ["N", 0.6667, 0.8333, 0.1816], ["N", 0.5, 0.0, 0.1816], ["N", 0.6667, 0.3333, 0.1816], ["N", 0.8333, 0.6667, 0.1816], ["N", 0.8333, 0.1667, 0.1816], ["Ga", 0.0, 0.5, 0.2238], ["Ga", 0.1667, 0.8333, 0.2238], ["Ga", 0.0, 0.0, 0.2238], ["Ga", 0.1667, 0.3333, 0.2238], ["Ga", 0.3333, 0.6667, 0.2238], ["Ga", 0.3333, 0.1667, 0.2238], ["Ga", 0.5, 0.5, 0.2238], ["Ga", 0.6667, 0.8333, 0.2238], ["Ga", 0.5, 0.0, 0.2238], ["Ga", 0.6667, 0.3333, 0.2238], ["Ga", 0.8333, 0.6667, 0.2238], ["Ga", 0.8333, 0.1667, 0.2238], ["N", 0.1667, 0.6667, 0.2376], ["N", 0.3333, 1.0, 0.2376], ["N", 0.1667, 0.1667, 0.2376], ["N", 0.3333, 0.5, 0.2376], ["N", 0.5, 0.8333, 0.2376], ["N", 0.5, 0.3333, 0.2376], ["N", 0.6667, 0.6667, 0.2376], ["N", 0.8333, 1.0, 0.2376], ["N", 0.6667, 0.1667, 0.2376], ["N", 0.8333, 0.5, 0.2376], ["N", 0.0, 0.8333, 0.2376], ["N", 1.0, 0.3333, 0.2376], ["H", 0.3333, 1.0, 0.2595], ["H", 0.1667, 0.1667, 0.2595], ["H", 0.3333, 0.5, 0.2595], ["H", 0.5, 0.8333, 0.2595], ["H", 0.6667, 0.6667, 0.2595], ["H", 0.6667, 0.1667, 0.2595], ["H", 0.8333, 0.5, 0.2595], ["H", 0.0, 0.8333, 0.2595], ["H", 1.0, 0.3333, 0.2595], ["O", 0.6102, 0.4074, 0.8524], ["Nb", 0.8176, 0.8052, 0.6671], ["Nb", 0.7133, 0.9514, 0.7295], ["O", 0.3538, 0.7087, 0.9619], ["Nb", 0.7672, 0.3907, 0.7734], ["O", 0.3081, 0.1626, 0.6435], ["Nb", 0.0158, 0.189, 0.9356], ["N", 0.4962, 0.4779, 0.6458], ["O", 0.6936, 0.0946, 0.7009], ["O", 0.3297, 0.0012, 0.708], ["N", 0.0203, 0.0514, 0.8549], ["O", 0.6724, 0.8387, 0.6936], ["O", 0.6955, 0.3428, 0.958], ["Mg", 0.3505, 0.4216, 0.7297], ["Nb", 0.1034, 0.2893, 0.834], ["O", 0.7934, 0.2945, 0.8981], ["N", 0.1493, 0.3122, 0.6433], ["N", 0.5386, 0.1038, 0.8665], ["Mg", 0.7014, 0.1838, 0.9401], ["N", 0.8385, 0.2148, 0.6469], ["O", 0.9402, 0.145, 0.8068], ["Nb", 0.0101, 0.2934, 0.7328], ["N", 0.1938, 0.8976, 0.8595], ["Mg", 0.6652, 0.4929, 0.9363], ["N", 0.7807, 0.5885, 0.7781], ["N", 0.8996, 0.105, 0.745], ["O", 0.1721, 0.619, 0.7441], ["O", 0.6495, 0.7813, 0.6437], ["O", 0.3861, 0.3227, 0.6965], ["Nb", 0.0014, 0.3917, 0.888], ["O", 0.8306, 0.5311, 0.7284], ["O", 0.0303, 0.7646, 0.7505], ["Nb", 0.7029, 0.6095, 0.8579], ["O", 0.4469, 0.6674, 0.9085], ["N", 0.0918, 0.6886, 0.806], ["O", 0.2036, 0.842, 0.6433], ["O", 0.829, 0.6717, 0.645], ["O", 0.7224, 0.7969, 0.7477], ["O", 0.1568, 0.8529, 0.9602], ["Mg", 0.3425, 0.0003, 0.9411], ["O", 0.5097, 0.339, 0.9098], ["N", 0.1238, 0.0538, 0.6891], ["Mg", 0.1157, 0.5402, 0.7826], ["O", 0.5391, 0.5027, 0.7452], ["O", 0.9057, 0.8189, 0.7046], ["O", 0.5158, 0.0054, 0.9585], ["O", 0.6321, 0.9931, 0.9086], ["O", 0.0565, 0.3821, 0.9252], ["O", 0.6706, 0.5886, 0.6937], ["Nb", 0.9545, 0.7404, 0.7897], ["O", 0.3587, 0.6565, 0.6425], ["Nb", 0.8679, 0.9613, 0.8289], ["Nb", 0.7162, 0.6259, 0.738], ["Nb", 0.3299, 0.9074, 0.6733], ["N", 0.5004, 0.0246, 0.6485], ["Nb", 0.019, 0.3546, 0.6625], ["O", 0.728, 0.7823, 0.8414], ["O", 0.3451, 0.7505, 0.8591], ["O", 0.4919, 0.5682, 0.8542], ["O", 0.9295, 0.2652, 0.8551], ["O", 0.6409, 0.8344, 0.9596], ["O", 0.016, 0.8742, 0.9046], ["O", 0.0385, 0.5685, 0.8773], ["Nb", 0.2287, 0.2278, 0.6709], ["O", 0.7795, 0.3545, 0.8092], ["O", 0.942, 0.4, 0.7587], ["N", 0.8431, 0.6772, 0.9569], ["Nb", 0.7248, 0.112, 0.8769], ["Nb", 0.4792, 0.6936, 0.673], ["Nb", 0.0653, 0.701, 0.846], ["Mg", 0.3476, 0.3039, 0.9398], ["Nb", 0.149, 0.0409, 0.8805], ["O", 0.5019, 0.4756, 0.9586], ["O", 0.9377, 0.9545, 0.6447], ["Nb", 0.9917, 0.8417, 0.9439], ["O", 0.6093, 0.2473, 0.7584], ["N", 0.1616, 0.318, 0.7539], ["Nb", 0.0659, 0.1255, 0.7761], ["O", 0.3079, 0.2106, 0.8612], ["O", 0.0432, 0.5092, 0.6422], ["O", 0.0953, 0.2821, 0.6956], ["O", 0.1769, 0.3026, 0.9615], ["O", 0.9023, 0.1335, 0.9033], ["N", 0.9535, 0.9184, 0.7958], ["O", 0.7251, 0.6148, 0.8956], ["Nb", 0.367, 0.9256, 0.8768], ["O", 0.5729, 0.9547, 0.7466], ["O", 0.9849, 0.0003, 0.9605], ["Nb", 0.1113, 0.9316, 0.7166], ["Nb", 0.5672, 0.4164, 0.6736], ["O", 0.588, 0.254, 0.6942], ["Nb", 0.4846, 0.2538, 0.8748], ["Nb", 0.4957, 0.8176, 0.9367], ["O", 0.1196, 0.7616, 0.6974], ["Nb", 0.6614, 0.1741, 0.6675], ["O", 0.8576, 0.1693, 0.9603], ["O", 0.3515, 0.8533, 0.9144], ["O", 0.1452, 0.4379, 0.8124], ["O", 0.3401, 0.1508, 0.9613], ["O", 0.1571, 0.1639, 0.9138], ["O", 0.4073, 0.8087, 0.6891], ["Mg", 0.5347, 0.1092, 0.7282], ["O", 0.7255, 0.0078, 0.8465], ["O", 0.1921, 0.2195, 0.8066], ["N", 0.8932, 0.6839, 0.8399], ["O", 0.3895, 0.5625, 0.6997], ["Nb", 0.3649, 0.596, 0.8723], ["N", 0.1898, 0.4186, 0.8706], ["O", 0.1422, 0.0449, 0.7502], ["Nb", 0.031, 0.6063, 0.7222], ["O", 0.9913, 0.4336, 0.7006], ["O", 0.333, 0.0642, 0.9008], ["O", 0.6606, 0.3426, 0.645]]}, "definitions": "The barrier for holes is the channel's valence edge less the insulator's, and that for electrons is the insulator's conduction edge less the channel's. By our own rule, the glass's valence edge passes over one filled level for every 20 anions, which in oxides usually puts it 0.2 to 0.7 eV under the highest, and with nitrogen can put it further. Its conduction edge passes over up to as many empty levels that are spread over fewer than ten atoms.", "run_times": ["r²SCAN and HSE06 on the channel's crystal (4 atoms): 11 s on 16 vCPUs (Intel Xeon).", "melt, quench and vibrations of the glass with PET-MAD, 6 runs (105 atoms): 1,789 to 2,000 s each on 4 vCPUs (AMD EPYC).", "r²SCAN relaxation of the glass in the DFT code, 6 runs (105 atoms): 423 to 779 s each on 16 vCPUs (AMD EPYC, Intel Xeon).", "levels of the glass in the DFT code, once with HSE06 and twice with dielectric-dependent PBE0, 6 runs (105 atoms): 432 to 532 s each on 16 vCPUs (AMD EPYC, Intel Xeon).", "melt and quench of the insulator on the channel with PET-MAD, 10 runs (281 atoms): 1,163 to 2,845 s each on 16 vCPUs (AMD EPYC).", "r²SCAN relaxation of the stack in the DFT code, 10 runs (371 atoms): 392 to 809 s each on 16 vCPUs (AMD EPYC, Intel Xeon)."]}